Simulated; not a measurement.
{"formula": "InTiTe2", "space_group": "R3m", "property": "band gap", "method": {"name": "HSE06, without phonons or spin–orbit coupling", "program": "dft", "known_error": "In our tests HSE06 left no gap in two magnets that are measured to have one of about 1 eV or more."}, "notes": ["The calculation keeps the crystal's symmetry, so it could miss a gap that needs orbitals or charges to order, or atoms to pair.", "The remaining notes are on the crystal's structure and ground state.", "r²SCAN+rVV10 can give a metal moments that are too large, or that the real one lacks, and can choose the wrong order."], "caution": "Some of these results are doubtful; see the notes after them.", "values": {"band_gap_eV": 0.0}, "structure": {"cell": {"a": 3.936, "c": 24.614}, "sites": [["In", "3a", 0, 0, 0], ["Ti", "3a", 0, 0, 0.1652], ["Te", "3a", 0, 0, 0.5655], ["Te", "3a", 0, 0, 0.7636]], "relaxed_in": "r²SCAN+rVV10", "starting_structure": "a calculated one from the Alexandria database"}, "ground_state": {"method": "r²SCAN+rVV10", "program": "dft", "energy_above_hull_meV_per_atom": 77, "band_gap_eV": 0.0, "band_gap_with_spin_orbit_eV": 0.0, "magnetic_order": "antiferromagnetic", "kind_of_order_is_decided_in_this_method": false}, "notes_on_the_results": {"notes": ["The valence and conduction bands overlap, by at least 0.27 eV.", "HSE06's state is the lower of two that were found with the d or f orbitals filled differently, by 42 meV per atom.", "The remaining notes are on the crystal's structure and ground state.", "The magnetic order is undecided, since the lowest states are too close to rank with confidence.", "The Ti ions lie on a symmetry axis and, by a rough count from the net moment, may have their d level partly filled, and no run started from a Jahn–Teller distortion that alternates from ion to ion. So r²SCAN+rVV10 could have missed a gap that needs such a distortion, or an order of the orbitals or charges.", "Spin–orbit coupling takes the ground state's density of states at the Fermi level from 0.16 to 0.22 per eV per atom."]}, "run_times": {"this_property": ["HSE06 single point with band energies (8 atoms, 100 k-points, bands at 10 k-points, spin-polarised): 2.3 h on 16 vCPUs (Intel Xeon).", "PBEsol+U single point, 6 runs (8 atoms, 16 k-points, spin-polarised): 4 to 9 s each on 4 vCPUs (Intel Xeon), summing to 44 s.", "PBEsol+U search for the lowest filling of the orbitals (8 atoms, 16 k-points, spin-polarised, light settings): 39 s on 4 vCPUs (Intel Xeon).", "HSE06 single point with band energies (8 atoms, 100 k-points, bands at 10 k-points, spin-polarised): 98 s on 32 vCPUs (Intel Xeon).", "Together these used 38 vCPU-hours."]}}